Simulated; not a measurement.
{"fragment": "Cl", "formula": "Cl", "covered_by": "Cl*, 7 in the cell, or 7.2 a nm²", "face": "CsCl-type RuSi(110)", "about": "Part of a network of reactions for the thermal atomic layer deposition of RuSi on itself. The slab was cut from the crystal at rev-vdW-DF2's lattice (a = 2.931 Å), and is 6.3 Å thick, with its lowest 50% of atoms held and Ru and Si outermost. In rev-vdW-DF2 it had the lowest surface energy of 8 endings of 5 low-index faces that aren't polar, each in its smallest cell, at chemical potentials midway between those of the film's equilibria with its two neighbouring solids. In rev-vdW-DF2's tests of this slab with Cl, CO and an adatom, a finer k-mesh than the energies' moved an energy of adsorption by up to 0.03 eV (1.5%), a wider cell (where the site was the same) by 0.02 eV (1.1%), and more held layers by 0.04 eV (2.2%), where the percentages are of those energies' mean size. The film is taken to be this form of the crystal, though it may grow in another, or be amorphous.", "method": "Plane-wave PAW DFT in our DFT code. rev-vdW-DF2 made the structures and vibrations, from starts that learned potentials proposed, and r²SCAN+rVV10, optB88-vdW and RPBE are single points on those structures. optB88-vdW is close kin to rev-vdW-DF2, so their agreement shows little. RPBE has no dispersion, so it binds large fragments too weakly, to the slab and to each other. A star marks what is adsorbed. Energies are electronic, with no zero-point energy unless they say so. PET-MAD ran with D3 dispersion. The slab is Ru32Si32, with its lowest 32 atoms held, in a cell of 0.97 nm² by 22.5 Å, with a dipole correction. Its k-mesh is 2×2 shifted for structures and 3×3 for energies, which are extrapolated from a Gaussian smearing of 0.2 eV. Each energy had a search for lower electronic states. rev-vdW-DF2's also tested for a magnet, and the other methods have spin only where it found one. In a bond or a structure the slab's atoms are marked (s) and the layer's (l), and z is from the slab's highest atom under the layer alone. Atoms count as bonded within 1.22 times the sum of their covalent radii plus 0.1 Å, and hollows of different stacking aren't told apart. Wavenumbers are with the slab held still, so by the reduced mass the stretch of a bond to one of its atoms is too low, by up to about half where that atom is much the lighter. The layer is held still too, so the stretch of a heavy atom's bond to one of its light atoms can be several times too low. The layer's copies are spectators, and whatever the equation names is added to them. Every structure has that same count, which stay whole on the slab but are arranged anew, and its energy is taken against the layer alone, as its own search arranged it, which needn't be the lowest way. What is added can squeeze the spectators into the rest of a small cell, which can cost more than on a wide face at this coverage. Only a metal atom that is added, bare or in a complex, may bond to spectators, and not if one of its ligands is their like. Any other bond to one counts as another species, and so as another step. Whether such a layer would form, or last at a process's temperature, isn't tested here.", "the_layer_alone_in_rev-vdW-DF2": {"copies_by_their_bonds": {"Cl to 1 Ru and 1 Si": 4, "Cl to 1 Ru": 1, "Cl to 2 Ru and 1 Si": 1, "Cl to 1 Si": 1}}, "known_errors": ["Against 9 binding energies of H, O and small molecules on Ru, Rh and Ir, derived from measurements, the mean absolute error was 0.33 eV (29% of the mean size) in rev-vdW-DF2, 0.49 (43%) in r²SCAN+rVV10, 0.33 (29%) in optB88-vdW and 0.29 (25%) in RPBE. In rev-vdW-DF2, all of them were too strong. RPBE's error is mostly that of NH₃ and two alkanes, which it binds too weakly or not at all. In rev-vdW-DF2, 7 differences between them of over 0.2 eV (0.61 on average) were 25% off, and 100% had the right sign. So rev-vdW-DF2 missed our pass mark (0.2 eV and 25%, with differences under 50% off and 85% right in sign). Trends between faces are barely tested. No measured case had a halogen, a precursor or a large ligand, or was on Mo or a compound.", "That check is of clean faces. Among spectators only two values were checked, water's binding among O on Ru and CO's barrier to burning among O on Rh (with 0.44 of a layer, against the measured 0.5), and the mean absolute error was 0.18 eV (20% of the mean size) in rev-vdW-DF2, 0.33 (37%) in r²SCAN+rVV10, 0.18 (21%) in optB88-vdW and 0.27 (30%) in RPBE. These are too few for a pass.", "A lower arrangement may exist. A fragment that is no step's reactant has seldom had such a start.", "Of 161 random states and tops on covered faces, a search twice as long from another seed found one lower by over 0.1 eV for 29 (18%), by 1.12 eV at most, and only a higher one for 25. It found one for 1 of the 2 that had none.", "In 14 random cases with no spin in the narrower cells, VASP's r²SCAN+rVV10 gave the saddles' heights over their two ends within 0.008 eV of this program's on average (1.0% of their mean size), and 0.04 eV at worst."], "search": "The learned potential PET-MAD relaxed 128 starts, and then 64 changes to the lowest. Some were set aside, as it bonded to a spectator (3 starts). Another learned potential relaxed the lowest again. DFT relaxed 6 of the proposed structures.", "reaction": "Cl(g) → Cl*", "its_energy_eV": {"clean": {"rev-vdW-DF2": -3.04, "r²SCAN+rVV10": -3.07, "optB88-vdW": -2.99, "RPBE": -2.52}}, "in_rev-vdW-DF2": {"bonded": "Cl to 2 Ru and 1 Si", "bonded_on_the_clean_face": "Cl to 2 Ru", "bonds_to_the_slab_Å": {"Cl1–Si(s)": [2.23], "Cl1–Ru(s)": [2.65, 2.71]}, "bader_charge_e": -0.55, "work_function_eV": {"the_layer_alone": 5.92, "with_it": 6.13}, "wavenumbers_cm-1": "118 166 254", "to_the_nearest_spectators_Å": ["Cl1–Cl(l) 3.12", "Cl1–Cl(l) 3.22", "Cl1–Cl(l) 3.42"], "structure_Å": "Cl1 0.00 0.00 1.29; Si(s) 0.97 -0.62 -0.63; Ru(s) -1.67 -0.46 -0.73; Ru(s) 0.00 1.83 -0.72; Cl(l) 2.99 0.89 1.44; Cl(l) -2.21 2.23 2.02; Cl(l) -1.82 -2.88 1.44"}, "run_times": ["a search for a fragment's layers with the learned potential PET-MAD (80 atoms): 1,948 s on 16 vCPUs (AMD EPYC).", "anneals by molecular dynamics, and relaxations with a learned potential, and not DFT, 2 runs (71 to 72 atoms): 99 to 162 s each on one shared H100.", "relaxations with a learned potential, and not DFT, 3 runs (71 to 72 atoms): 2 s each on one shared H100.", "rev-vdW-DF2 relaxation of a slab in our DFT code, 15 runs (71 to 72 atoms): 23 to 143 s each on 16 vCPUs (AMD EPYC, Intel Xeon).", "rev-vdW-DF2 single point on a slab in our DFT code, with a search for lower electronic states, 3 runs (71 to 72 atoms): 15 to 210 s each on 16 vCPUs (AMD EPYC).", "a search for a fragment's poses with the learned potential PET-MAD (65 atoms): 47 s on 16 vCPUs (AMD EPYC).", "a search for a fragment's poses among spectators with the learned potential PET-MAD (72 atoms): 380 s on 16 vCPUs (AMD EPYC).", "r²SCAN+rVV10 single point on a slab in our DFT code, with a search for lower electronic states, 2 runs (71 to 72 atoms): 106 to 116 s each on 16 vCPUs (AMD EPYC).", "optB88-vdW single point on a slab in our DFT code, with a search for lower electronic states, 2 runs (71 to 72 atoms): 42 to 45 s each on 16 vCPUs (AMD EPYC).", "RPBE single point on a slab in our DFT code, with a search for lower electronic states, 2 runs (71 to 72 atoms): 32 to 35 s each on 16 vCPUs (AMD EPYC).", "rev-vdW-DF2 force constants of an adsorbate by finite differences in our DFT code (72 atoms): 89 s on 16 vCPUs (AMD EPYC)."]}